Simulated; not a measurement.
{"formula": "MnV(PO4)2", "space_group": "P1", "property": "band gap and magnetic moments under pressure", "method": {"name": "r²SCAN+U (U = 1.7 eV on Mn and 1 eV on V), from cells of slightly less and more volume with the shape and atoms relaxed, at 0 K", "program": "dft", "known_error": "In our tests of r²SCAN on nine mostly stiff crystals without moments, the gap's dE/d ln V was on average 1.0 eV from the measured one and its dE/dP 7 meV per GPa, though a soft crystal's error per GPa can be many times that, and those tests say nothing of a magnet's slopes."}, "notes": ["The remaining notes are on the crystal's structure and ground state.", "In our tests on oxides, the gap in r²SCAN with a U missed measured ones by 0.5 eV on average, and was about as often too wide as too narrow.", "r²SCAN+U can choose the wrong magnetic order, or give one to a crystal that really has none.", "With a U, an order of the d orbitals can distort a crystal far more than it really does."], "caution": "Some of these results are doubtful; see the notes after them.", "structure": {"cell": {"a": 8.428, "b": 8.505, "c": 8.506, "alpha": 119.11, "beta": 119.5, "gamma": 90.43}, "sites": [["Mn", "1a", 0, 0, 0], ["Mn", "1a", 0.1381, 0.8585, 0.709], ["Mn", "1a", 0.6389, 0.3547, 0.7112], ["V", "1a", 0.2806, 0.7132, 0.4281], ["V", "1a", 0.493, 0.498, 0.0001], ["V", "1a", 0.7826, 0.2096, 0.4199], ["P", "1a", 0.0924, 0.3145, 0.9199], ["P", "1a", 0.1843, 0.3988, 0.5073], ["P", "1a", 0.3864, 0.8953, 0.209], ["P", "1a", 0.6006, 0.1046, 0.9203], ["P", "1a", 0.6793, 0.6002, 0.4946], ["P", "1a", 0.8859, 0.8143, 0.2068], ["O", "1a", 0.0185, 0.3508, 0.5254], ["O", "1a", 0.0515, 0.8054, 0.3903], ["O", "1a", 0.0855, 0.1218, 0.8971], ["O", "1a", 0.1239, 0.4747, 0.1281], ["O", "1a", 0.1614, 0.2448, 0.3032], ["O", "1a", 0.1896, 0.5917, 0.5348], ["O", "1a", 0.2214, 0.9062, 0.0259], ["O", "1a", 0.2526, 0.3512, 0.8913], ["O", "1a", 0.3326, 0.8682, 0.3409], ["O", "1a", 0.3798, 0.4274, 0.7011], ["O", "1a", 0.4069, 0.9432, 0.7503], ["O", "1a", 0.4499, 0.7336, 0.0938], ["O", "1a", 0.5211, 0.6605, 0.5206], ["O", "1a", 0.5518, 0.0889, 0.3758], ["O", "1a", 0.5783, 0.2707, 0.8893], ["O", "1a", 0.6255, 0.5278, 0.2626], ["O", "1a", 0.6459, 0.1709, 0.1458], ["O", "1a", 0.6981, 0.4347, 0.5264], ["O", "1a", 0.7236, 0.6194, 0.0391], ["O", "1a", 0.7608, 0.0488, 0.8953], ["O", "1a", 0.8204, 0.9732, 0.3227], ["O", "1a", 0.8717, 0.7573, 0.6534], ["O", "1a", 0.8951, 0.2849, 0.7273], ["O", "1a", 0.9398, 0.8454, 0.076]], "relaxed_in": "r²SCAN+U (U = 1.7 eV on Mn and 1 eV on V)", "starting_structure": "a calculated one from the Materials Project"}, "values": {"gap_slope_with_pressure_meV_per_GPa": -6.7, "gap_slope_with_log_volume_eV": 0.9, "least_direct_gap_slope_with_log_volume_eV": 0.85, "log_moment_slope_with_log_volume": 0.18, "hydrostatic_bulk_modulus_GPa": 135}, "ground_state": {"method": "r²SCAN+U", "program": "dft", "energy_above_hull_meV_per_atom": 17, "band_gap_eV": 0.52, "magnetic_order": "antiferromagnetic", "kind_of_order_is_decided_in_this_method": false}, "notes_on_the_results": {"notes": ["With 2% less and more volume (steps of 0.02 in ln V), and the shape and atoms relaxed, in the same magnetic order, the pressure changes by +2.79 and −2.61 GPa, which is a bulk modulus of 135 GPa. Each 1% of volume changes a by 0.32%, b by 0.30% and c by 0.36%, and the angles too.", "The r²SCAN+U gap changes by −18 meV when squeezed and by +18 meV when stretched, so dE/d ln V is 0.90 eV and dE/dP is −6.7 meV per GPa.", "The least direct gap changes by −18 meV when squeezed and by +16 meV when stretched, so its dE/d ln V is 0.85 eV and its dE/dP is −6.3 meV per GPa.", "The integral of the spin density's size, which is 0.51 μB per atom, changes by −0.34% when squeezed and by +0.36% when stretched, so d ln m/d ln V is 0.18.", "A slope of under 1 eV in the volume is within the method's error, so even its sign is unsure.", "The remaining notes are on the crystal's structure and ground state.", "The crystal's relaxation began in space group R3 with 36 atoms in the primitive cell, and didn't keep that symmetry.", "The magnetic order is undecided, since the lowest states are too close to rank with confidence."]}, "run_times": {"this_property": ["r²SCAN+U relaxation in a fixed cell, 11 runs (72 atoms, 48 k-points, spin-polarised): from 11 min (5 steps) to 23 min (9 steps) on 16 vCPUs (AMD EPYC), summing to 3.3 h.", "r²SCAN+U single point with band energies, 3 runs (72 atoms, 48 k-points, spin-polarised): from 4.4 min (bands at 47 k-points) to 4.7 min (bands at 48 k-points) on 16 vCPUs (AMD EPYC), summing to 14 min.", "Together these used 56 vCPU-hours."]}}